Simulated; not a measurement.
{"formula": "RbLiCdCl4", "space_group": "P2_1/m", "property": "band gap", "method": {"name": "HSE06, without phonons or spin–orbit coupling, but for the values that name the coupling", "program": "dft"}, "caution": "The crystal's structure or ground state is in some doubt; see the notes after the results.", "structure": {"cell": {"a": 6.268, "b": 6.814, "c": 8.3, "beta": 99.32}, "sites": [["Rb", "2e", 0.2085, 0.25, 0.0628], ["Li", "2e", 0.3568, 0.25, 0.6798], ["Cd", "2e", 0.8286, 0.25, 0.5568], ["Cl", "2e", 0.4425, 0.25, 0.4258], ["Cl", "2e", 0.6744, 0.25, 0.8585], ["Cl", "4f", 0.1046, -0.0024, 0.7031]], "relaxed_in": "r²SCAN+rVV10", "starting_structure": "a calculated one from the Alexandria database"}, "values": {"band_gap_eV": 5.0, "gap_type": "direct", "valence_top_at": "Γ", "conduction_bottom_at": "Γ", "least_direct_gap_eV": 5.0, "band_gap_with_spin_orbit_eV": 4.99}, "ground_state": {"method": "r²SCAN+rVV10", "program": "dft", "energy_above_hull_meV_per_atom": 67, "band_gap_eV": 4.18, "magnetic_order": "none"}, "notes_on_the_results": {"notes": ["The gap with spin–orbit coupling is HSE06's, less the 0.01 eV that the coupling takes from the gap in r²SCAN on this structure.", "The remaining notes are on the crystal's structure and ground state.", "The crystal's relaxation moved far from the starting structure."], "on_the_method": {"known_error": "In our tests on ten ionic halides to which it gave 4 to 6 eV, HSE06 was 1.1 to 2.6 eV narrower than the measured band gap."}}, "run_times": {"this_property": ["HSE06 single point with band energies (14 atoms, 18 k-points, bands at 6 k-points): 47 s on 16 vCPUs (Intel Xeon).", "r²SCAN single point (14 atoms, 30 k-points): 13 s on 4 vCPUs (Intel Xeon).", "r²SCAN single point (14 atoms, 120 k-points): 5 s on 16 vCPUs (AMD EPYC).", "r²SCAN single point with band energies (14 atoms, 30 k-points, bands at 73 k-points): 10 s on 16 vCPUs (Intel Xeon).", "r²SCAN single point with band energies (14 atoms, 30 k-points, bands at 5 k-points): 12 s on 4 vCPUs (Intel Xeon).", "r²SCAN+SOC single point with band energies (14 atoms, 30 k-points, with a search for the band edges over many further k-points): 18 s on 16 vCPUs (Intel Xeon).", "Together these used 23 vCPU-minutes.", "Of these, the runs added for a study of the band edges with spin–orbit coupling (methods run: r²SCAN, r²SCAN+SOC) used 10 vCPU-minutes.", "A calculation may also rest on runs that weren't added for it."]}}